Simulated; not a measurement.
{"material": "NiSn with Ag on 5 of 10 Ni sites and Al on 5 of 10 Sn sites", "family": "alloyed compounds of solder joints and wire bonds", "design": {"compound": "NiSn", "pad_additive": "Ag", "pad_percent": 50, "solder_additive": "Al", "solder_percent": 50}, "formula": "NiAgSnAl", "started_from": "a structure of the plain compound from a list of calculated crystals, which a learned potential may have relaxed", "space_group_of_that_start": "P6_3/mmc", "method": "r²SCAN, at 0 K, with the cell and atoms relaxed and without spin–orbit coupling", "check_against_measurements": {"summary": "For plain compounds the change of volume passed its check against diffraction, where differences between two missed by 1.6 percentage points (root mean square, 106 crystals), or 2.1 for those of Fe and Co (19). So did an additive's effect on it in alloys without Fe or Co, missing by 0.8 in 10 series. The heat was compared with calorimetry on 52 crystals, and on 11 additions, whose effects it missed by 3.7 kJ for each mole of atoms, against a bar of 2.5, and the energy above rivals is unchecked.", "properties": {"change of volume": {"bar": "missed, with an error in an additive's effect of 1.01 percentage points in alloys with Fe or Co, the only ones that missed, against a bar of 1 and 1.7 for predicting no change", "least_change_taken_as_resolved": "2.2 percentage points"}, "heat of reaction": {"bar": "missed, with an error in a change of 11 kJ for each mole of atoms, against a bar of 8 and 27 for predicting no change", "least_change_taken_as_resolved": "11.1 kJ/mol of atoms"}}}, "warnings": "The compound is in the lowest of the ordered structures that were tried, which isn't always the one that is known, and it may form only when hot or under pressure. Most measured compounds of Cu, Ni, Fe and Co give out more heat than is calculated, so a positive heat needn't mean that one doesn't form. The rivals are the elements and a list of binary compounds, calculated in the same way, with no solid solutions or ternary compounds. Phonons aren't tested.", "volume_change_on_forming_from_the_solid_elements_percent": 0.86, "heat_of_formation_kJ_per_mole_of_atoms": -10.9, "energy_above_its_rivals_kJ_per_mole_of_atoms": 22.16, "rivals_lowest_mixture_by_shares_of_the_atoms": {"Sn": 0.167, "Ag3Sn": 0.333, "NiAl": 0.5}, "largest_move_of_an_atom_on_relaxing_angstrom": 0.55, "largest_strain_of_the_cells_shape_percent": 3.5, "passes_the_test_of_stability": false, "test_of_stability": "On relaxing, no atom moves by over 0.6 Å and the cell's shape strains by at most 12%. The crystal also lies at most 5 kJ for each mole of atoms above its rivals, or, if the compound without additives already lies above its own rivals, at most 5 kJ more than that.", "volume_cubic_angstrom_per_atom": 17.973, "density_g_per_cm3": 7.212, "structure_before_relaxing": {"cell_angstrom": [[6.5346, 0.0, 0.0], [0.0, 7.0119, 0.0], [-0.2645, -3.506, 7.9446]], "symbols": ["Ag", "Ni", "Al", "Al", "Ag", "Ni", "Sn", "Al", "Ag", "Ni", "Al", "Sn", "Ag", "Ni", "Sn", "Sn", "Ag", "Ni", "Sn", "Al"], "fractional_positions": [[0.8, 0.4, 0.8], [0.5, 0.5, 0.0], [0.45, 0.18333, 0.7], [0.15, 0.61667, 0.9], [0.6, 0.8, 0.6], [0.3, 0.9, 0.8], [0.25, 0.58333, 0.5], [0.95, 0.01667, 0.7], [0.4, 0.2, 0.4], [0.1, 0.3, 0.6], [0.05, 0.98333, 0.3], [0.75, 0.41667, 0.5], [0.0, 0.0, 0.0], [0.7, 0.1, 0.2], [0.65, 0.78333, 0.9], [0.35, 0.21667, 0.1], [0.2, 0.6, 0.2], [0.9, 0.7, 0.4], [0.85, 0.38333, 0.1], [0.55, 0.81667, 0.3]]}, "structure_after_relaxing": {"cell_angstrom": [[6.6012, 0.023, -0.1525], [0.0245, 6.8338, 0.002], [-0.4646, -3.4156, 7.9779]], "symbols": ["Ag", "Ni", "Al", "Al", "Ag", "Ni", "Sn", "Al", "Ag", "Ni", "Al", "Sn", "Ag", "Ni", "Sn", "Sn", "Ag", "Ni", "Sn", "Al"], "fractional_positions": [[0.78588, 0.35643, 0.78621], [0.49573, 0.49968, -0.00218], [0.38447, 0.20471, 0.73883], [0.19164, 0.59528, 0.86813], [0.60372, 0.85555, 0.59801], [0.29812, 0.89895, 0.79946], [0.23444, 0.58653, 0.51549], [1.00345, -0.00338, 0.66723], [0.39018, 0.14741, 0.40071], [0.09697, 0.30001, 0.60508], [-0.01014, 1.00946, 0.34307], [0.76102, 0.41734, 0.48597], [0.0106, -0.02877, 0.00726], [0.70057, 0.10026, 0.20219], [0.62689, 0.78534, 0.91126], [0.36623, 0.21836, 0.0897], [0.21101, 0.65938, 0.20538], [0.90147, 0.70712, 0.40046], [0.83944, 0.3938, 0.11631], [0.60832, 0.79652, 0.26141]]}, "additives_sites": "One ordered arrangement, the lowest that the learned potential PET-MAD found on relaxing candidates. It also gave the starting volume.", "run_times": ["search of arrangements with the learned potential PET-MAD (20 atoms): 150 s on 16 vCPUs (AMD EPYC).", "r²SCAN relaxation of the cell, 2 runs (20 atoms): 1,077 to 1,146 s each on 16 vCPUs (AMD EPYC).", "r²SCAN bands in the DFT code (20 atoms): 167 s on 16 vCPUs (AMD EPYC)."]}